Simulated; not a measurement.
{"title": "BH₃(g) → BH₂* + H*, at two bonded surface atoms (bare C and bare C) on otherwise H-covered diamond(110)", "sort": "dissociative adsorption", "process": "epitaxy on diamond from the vapour, or its doping, pretreatment or contamination", "equation": "BH₃(g) → BH₂* + H*", "surface": "H-covered diamond(110): unreconstructed. Each dangling bond bears H, except at the reacting site. The site is two bonded surface atoms (C and C), which are bare. What it costs to uncover a site isn't counted. In the equation, * marks a group on the surface.", "molecules": ["borane"], "series": [{"series": "dissociative adsorption, as the crystal changes (reaction: BH₃(g) → BH₂* + H*; face: (110); cover of the other sites: H; site: two bonded surface atoms)", "what_changes": "the crystal", "here": "diamond, at two bonded surface atoms (bare C and bare C)"}, {"series": "dissociative adsorption, as the face changes (reaction: BH₃(g) → BH₂* + H*; crystal: diamond; cover of the other sites: H)", "what_changes": "the face", "here": "(110), at two bonded surface atoms (bare C and bare C)"}, {"series": "dissociative adsorption, as the reaction changes (crystal: diamond; face: (110); cover of the other sites: H; at two bonded surface atoms (bare C and bare C))", "what_changes": "the reaction", "here": "BH₃(g) → BH₂* + H*"}], "method": {"slab": "The slab has 4 atomic layers, and was built at the bulk's r²SCAN+rVV10 lattice constants. Its lowest layer is held, as is the underside's ending of H. The top's reconstruction and cover were chosen, and weren't tested against others. For this record DFT relaxed all but the 48 held atoms of the slab's 142 (C₉₆H₄₆), in a periodic cell of 10.06 by 10.67 Å at 90° (1.07 nm²) that is 20 Å high.", "dft": "Plane-wave PAW DFT in our DFT code, with a cutoff of 510 eV (around which the plane waves fade out), a 2×2 mesh of k-points shifted from Γ by 0.5 and 0.5 of a step, Gaussian smearing of 0.02 eV and a dipole correction. Each gas is one molecule in a box, at the same cutoff. Structures were converged on r²SCAN+rVV10's own forces, to 0.03 eV/Å unless a doubt says otherwise, by our optimiser, in which a learned potential only chooses the next point. Each energy is then a single point with a search for lower electronic states, magnetic ones included. The values in HSE06-D3(BJ), rev-vdW-DF2, RPBE and ωB97M-V are such single points on r²SCAN+rVV10's structures, and not those methods' own minima or saddles. RPBE has no dispersion term, so can put a state that dispersion binds, as it does a large adsorbed molecule, far too high.", "search": "Paths were searched with the potential PET-MAD (PET-MAD-S 1.6, learned from r²SCAN without spin), with D3(BJ) added. From 2 choices of reacting atoms it relaxed 100 poses with the bonds half made, tried to climb from 6 of them to saddles, and drove the bonds from 10 other starts, and found 6 paths, repeats included. 2 of the lowest paths were then tried in DFT. The record gives one that runs downhill from the gas if there is one, and otherwise the lowest, preferring those without side reactions. Each saddle has a negative curvature in DFT, and was followed down on both sides. A lower path, or another reaction altogether, may exist. Any barrier between the gas and the path's start wasn't searched for in DFT.", "zero_point_terms": "They are harmonic, from the vibrations of 12 atoms at and around the reacting bonds, with all the others held. Each is for r²SCAN+rVV10's own states, and needn't suit a method whose value is between others."}, "known_errors": ["This sort of step missed our check against measurements. Against 3 measured activation energies of hydrides' and HCl's sticking on Si(001) and Ge(001), with zero-point terms added and the lowest of our mechanisms for each, r²SCAN+rVV10 was off by 0.33 eV on average (98% of their mean size), and too low in each. On the same structures the error was 0.26 eV (77%) in HSE06-D3(BJ), 0.21 eV (62%) in rev-vdW-DF2, 0.19 eV (57%) in RPBE. An apparent activation energy of sticking is only a rough measure of the saddle's energy from the gas.", "In 94 random steps of this kind, a second search with two to four times the tries found a path more than 0.1 eV lower, or one with no barrier, in 6, where barriers averaged 1.0 eV. Six slower ones hadn't ended, and neither search can find a mechanism that wasn't among its routes.", "On our structures, mostly of non-metals, VASP's single points repeated 133 of r²SCAN+rVV10's barriers to 0.008 eV on average (1% of their mean size), and 159 reaction energies to 0.012 eV (1%). A finer k-mesh moved such values by under 0.01 eV on average (under 1%), and by 0.17 eV at most.", "Energies are electronic ones, extrapolated to no smearing, with no zero-point, thermal or entropy terms and no spin–orbit coupling. They hold for this slab and coverage, and the slab's size wasn't varied for this case."], "reacting_bonds": {"site_and_mechanism": "BH₂ goes to a surface C atom and H to the other", "bonds_to_form": ["B143–C6", "H144–C11"], "bonds_to_break": ["B143–H144"]}, "outcome": "One saddle was found on the path.", "values": [{"quantity": "barrier", "definition": "The energy of the saddle less that of the path's start.", "eV": {"r²SCAN+rVV10": 0.09, "HSE06-D3(BJ)": 0.03, "rev-vdW-DF2": 0.09, "RPBE": 0.15, "ωB97M-V": 0.04}, "agreement": "The slab's 4 methods with dispersion span 0.06 eV.", "zero_point_term_to_add_eV": {"r²SCAN+rVV10": -0.01}}, {"quantity": "saddle's energy from the gas", "definition": "The energy of the saddle less that of the reactants apart. It's negative where the saddle lies below the gas's level.", "eV": {"r²SCAN+rVV10": -1.4, "HSE06-D3(BJ)": -1.47, "rev-vdW-DF2": -1.4, "RPBE": -0.83, "ωB97M-V": -1.44}, "agreement": "The slab's 4 methods with dispersion agree on the sign, and span 0.07 eV, or 5% of r²SCAN+rVV10's value. RPBE, without dispersion, has the same sign as r²SCAN+rVV10.", "zero_point_term_to_add_eV": {"r²SCAN+rVV10": 0.13}}, {"quantity": "reverse barrier", "definition": "The energy of the saddle less that of the path's end.", "eV": {"r²SCAN+rVV10": 1.7, "HSE06-D3(BJ)": 1.83, "rev-vdW-DF2": 1.61, "RPBE": 1.52, "ωB97M-V": 1.93}, "agreement": "The slab's 4 methods with dispersion span 0.32 eV, or 19% of r²SCAN+rVV10's value.", "zero_point_term_to_add_eV": {"r²SCAN+rVV10": -0.16}}, {"quantity": "adsorption energy", "definition": "The energy of the path's start less that of the reactants apart. It's negative where the gas binds. In that state C6–B143 formed already, though none of the step's bonds has parted. Only places near the reacting sites were searched.", "eV": {"r²SCAN+rVV10": -1.5, "HSE06-D3(BJ)": -1.51, "rev-vdW-DF2": -1.48, "RPBE": -0.99, "ωB97M-V": -1.48}, "agreement": "The slab's 4 methods with dispersion agree on the sign, and span 0.03 eV, or 2% of r²SCAN+rVV10's value. RPBE, without dispersion, has the same sign as r²SCAN+rVV10.", "zero_point_term_to_add_eV": {"r²SCAN+rVV10": 0.14}}, {"quantity": "reaction energy", "definition": "The energy of the path's end less that of the reactants apart. It's negative where the step releases energy. The product is the minimum in which this path ends, and may not be the lowest.", "eV": {"r²SCAN+rVV10": -3.1, "HSE06-D3(BJ)": -3.31, "rev-vdW-DF2": -3.0, "RPBE": -2.36, "ωB97M-V": -3.37}, "agreement": "The slab's 4 methods with dispersion agree on the sign, and span 0.37 eV, or 12% of r²SCAN+rVV10's value. RPBE, without dispersion, has the same sign as r²SCAN+rVV10.", "zero_point_term_to_add_eV": {"r²SCAN+rVV10": 0.28}}], "rate_constants": {"about": "log₁₀ of rates in s⁻¹ over one saddle at one site, by harmonic transition-state theory. Each takes its method's energies, and r²SCAN+rVV10's quantum vibrations of the atoms that the zero-point terms cover, with those under 50 cm⁻¹ raised to that. The spread is that of the methods with dispersion. It isn't the whole error, since tunnelling, other paths, anharmonic motion and the other atoms' entropy are left out. None is given where a barrier is too low for the theory, or from a molecule that the method binds by under 3kT. They haven't been checked against measurements, and aren't rates of growth or etching.", "tables": [{"of": "From the path's start over the saddle. The molecule can desorb instead, so this doesn't rank gases by how readily they react.", "rates": [{"celsius": 700, "log10_per_second": {"r²SCAN+rVV10": 12.1, "HSE06-D3(BJ)": null, "rev-vdW-DF2": 12.2, "RPBE": 11.8, "ωB97M-V": null}}, {"celsius": 900, "log10_per_second": {"r²SCAN+rVV10": 12.2, "HSE06-D3(BJ)": null, "rev-vdW-DF2": 12.3, "RPBE": 12.0, "ωB97M-V": 12.4}}, {"celsius": 1100, "log10_per_second": {"r²SCAN+rVV10": 12.3, "HSE06-D3(BJ)": null, "rev-vdW-DF2": 12.3, "RPBE": 12.1, "ωB97M-V": 12.5}}]}, {"of": "Backwards from the path's end over the saddle.", "rates": [{"celsius": 700, "log10_per_second": {"r²SCAN+rVV10": 5.2, "HSE06-D3(BJ)": 4.5, "rev-vdW-DF2": 5.7, "RPBE": 6.1, "ωB97M-V": 4.0}, "spread_in_decades": 1.7}, {"celsius": 900, "log10_per_second": {"r²SCAN+rVV10": 6.7, "HSE06-D3(BJ)": 6.1, "rev-vdW-DF2": 7.1, "RPBE": 7.4, "ωB97M-V": 5.6}, "spread_in_decades": 1.5}, {"celsius": 1100, "log10_per_second": {"r²SCAN+rVV10": 7.7, "HSE06-D3(BJ)": 7.2, "rev-vdW-DF2": 8.0, "RPBE": 8.3, "ωB97M-V": 6.8}, "spread_in_decades": 1.2}]}]}, "states": {"about": "All of these are r²SCAN+rVV10's, unless a key names another method. An atom's number is its place in the cell, and a bonded neighbour is any atom within about 1.3 times the sum of the covalent radii, which at a saddle can be a mere contact. Energies count from the surface before the step, with any arriving gas far away. An imaginary wavenumber is from DFT's curvature along a direction that the optimiser's model gave, so its size is a lower limit. Stiff vibrations are the harmonic ones above 1300 cm⁻¹, of the atoms around the reacting bonds alone. Atoms' moments are Hirshfeld's. A slab's gap and edges are those of the whole thin slab at its k-points, surface states and underside included, so they aren't the material's own. Those points omit Γ, so they can overstate even the slab's gap, and serve only to compare states. Where a molecule has no bound empty level, its LUMO is a state of its box. The dipole is the whole cell's, and is positive where its positive end is on top.", "in_order": [{"state": "the surface before the step", "is": "a minimum", "stiff_vibrations_per_cm": [1325, 1381, 3054, 3054], "bonded_neighbours_Å": {"C6": "C11 1.41, C10 1.49, C30 1.51", "C11": "C6 1.41, C7 1.49, C35 1.51"}, "bader_charges_e": {"C6": -0.09, "C11": -0.09}, "moments_muB": {"cell": 0.0, "C6": 0.39, "C11": -0.39}, "gap_eV": {"r²SCAN+rVV10": 2.41, "HSE06-D3(BJ)": 3.13}, "band_edges_from_the_vacuum_eV": {"r²SCAN+rVV10": {"highest_filled": -3.79, "lowest_empty": -1.38}, "HSE06-D3(BJ)": {"highest_filled": -4.22, "lowest_empty": -1.09}}, "dipole_e_Å": -0.17}, {"state": "the arriving gas", "is": "a molecule of BH₃", "lengths_Å": {"B143–H144": 1.19}, "stiff_vibrations_per_cm": [2560, 2691, 2692], "bonded_neighbours_Å": {"B143": "H145 1.19, H146 1.19, H144 1.19", "H144": "B143 1.19"}, "bader_charges_e": {"B143": 1.93, "H144": -0.64}, "homo_lumo_gap_eV": {"r²SCAN+rVV10": 6.27, "HSE06-D3(BJ)": 7.17}}, {"state": "the path's start", "is": "a minimum", "energy_eV": -1.5, "lengths_Å": {"B143–C6": 1.73, "H144–C11": 2.59, "B143–H144": 1.23}, "bonded_neighbours_Å": {"C6": "C11 1.43, C10 1.52, C30 1.67, B143 1.73", "C11": "C6 1.43, C35 1.46, C7 1.47", "B143": "H146 1.21, H145 1.22, H144 1.23, C6 1.73", "H144": "B143 1.23"}, "bader_charges_e": {"C6": -0.37, "C11": -0.03, "B143": 1.83, "H144": -0.64, "sum over the atoms from the gas": -0.11}, "gap_eV": {"r²SCAN+rVV10": 1.78, "HSE06-D3(BJ)": 2.61}, "dipole_e_Å": -0.86}, {"state": "the saddle", "is": "a saddle", "energy_eV": -1.4, "lengths_Å": {"B143–C6": 1.7, "H144–C11": 1.99, "B143–H144": 1.29}, "angles_deg": {"H144–B143–C6": 99, "B143–H144–C11": 82}, "imaginary_wavenumber_per_cm": 352, "bonded_neighbours_Å": {"C6": "C11 1.44, C10 1.53, C30 1.58, B143 1.70", "C11": "C6 1.44, C35 1.48, C7 1.48", "B143": "H146 1.21, H145 1.21, H144 1.29, C6 1.70", "H144": "B143 1.29"}, "bader_charges_e": {"C6": -0.42, "C11": -0.04, "B143": 1.82, "H144": -0.51, "sum over the atoms from the gas": 0.04}, "gap_eV": {"r²SCAN+rVV10": 2.05, "HSE06-D3(BJ)": 2.91}, "dipole_e_Å": -0.61}, {"state": "the path's end", "is": "a minimum", "energy_eV": -3.1, "lengths_Å": {"B143–C6": 1.58, "H144–C11": 1.09, "B143–H144": 2.52}, "bonded_neighbours_Å": {"C6": "C11 1.54, C10 1.54, C30 1.57, B143 1.58", "C11": "H144 1.09, C7 1.52, C35 1.53, C6 1.54", "B143": "H145 1.20, H146 1.20, C6 1.58", "H144": "C11 1.09"}, "bader_charges_e": {"C6": -0.66, "C11": 0.03, "B143": 1.93, "H144": -0.04, "sum over the atoms from the gas": 0.55}, "gap_eV": {"r²SCAN+rVV10": 2.58, "HSE06-D3(BJ)": 3.36}, "dipole_e_Å": -0.18}]}, "structures": {"about": "Positions in Å of the reacting groups and the atoms that hold them, with the vacuum along +z. The slab is periodic in its plane, so two bonded atoms may be printed a cell apart. The minima and saddles are r²SCAN+rVV10's.", "the path's start": "C6 3.79 2.75 10.75; C7 6.27 2.72 10.63; C10 2.51 3.57 10.61; C11 5.01 3.43 10.41; C30 3.78 1.76 9.41; C35 5.03 4.48 9.40; B143 3.91 2.46 12.44; H144 4.22 3.57 12.87; H145 2.81 2.18 12.88; H146 4.74 1.67 12.82", "the saddle": "C6 3.78 2.72 10.66; C7 6.29 2.69 10.60; C10 2.52 3.57 10.58; C11 5.01 3.44 10.46; C30 3.77 1.75 9.41; C35 5.03 4.49 9.42; B143 4.11 2.69 12.33; H144 4.78 3.79 12.40; H145 3.10 2.91 12.96; H146 4.85 1.87 12.79", "the path's end": "C6 3.78 2.68 10.69; C7 6.30 2.69 10.61; C10 2.51 3.54 10.62; C11 5.04 3.55 10.62; C30 3.77 1.77 9.41; C35 5.03 4.45 9.38; B143 3.78 2.10 12.16; H144 5.08 4.16 11.52; H145 2.77 1.99 12.80; H146 4.79 2.05 12.81"}, "run_times": ["relaxations with the learned potential PET-MAD and D3(BJ) (142 atoms): 33 s on 8 vCPUs (Intel Xeon).", "search for the step's paths with the learned potential PET-MAD and D3(BJ) (146 atoms): 2,594 s on 16 vCPUs (Intel Xeon).", "r²SCAN+rVV10 relaxation in our DFT code, with the learned potential PET-MAD choosing the steps, 4 runs (142 to 146 atoms): 70 to 209 s each on 16 vCPUs (AMD EPYC, Intel Xeon).", "r²SCAN+rVV10 single point in our DFT code, with a search for lower electronic states, 7 runs (142 to 146 atoms): 108 to 285 s each on 16 vCPUs (AMD EPYC 9755, Intel Xeon, Intel Xeon 6975P-C, Intel Xeon Platinum 8488C).", "r²SCAN+rVV10 relaxation of a molecule in our DFT code, with the learned potential PET-MAD choosing the steps (4 atoms): 18 s on 8 vCPUs (AMD EPYC).", "r²SCAN+rVV10 single point of a molecule in our DFT code, with a search for lower electronic states (4 atoms): 20 s on 8 vCPUs (AMD EPYC).", "r²SCAN+rVV10 search for saddles and their ends in our DFT code, with the learned potential PET-MAD choosing the steps (146 atoms): 1,102 s on 16 vCPUs (Intel Xeon).", "rev-vdW-DF2 single point of a molecule in our DFT code, with a search for lower electronic states (4 atoms): 9 s on 8 vCPUs (AMD EPYC).", "RPBE single point of a molecule in our DFT code, with a search for lower electronic states (4 atoms): 6 s on 8 vCPUs (AMD EPYC).", "HSE06-D3(BJ) single point of a molecule in our DFT code, with a search for lower electronic states (4 atoms): 12 s on 8 vCPUs (AMD EPYC).", "ωB97M-V single point of a molecule in our DFT code, with a search for lower electronic states (4 atoms): 25 s on 8 vCPUs (AMD EPYC).", "rev-vdW-DF2 single point in our DFT code, with a search for lower electronic states (142 atoms): 94 s on 16 vCPUs (AMD EPYC).", "RPBE single point in our DFT code, with a search for lower electronic states (142 atoms): 171 s on 16 vCPUs (Intel Xeon).", "HSE06-D3(BJ) single point in our DFT code, with a search for lower electronic states (142 atoms): 16 s on one H100.", "ωB97M-V single point in our DFT code, with a search for lower electronic states (142 atoms): 45 s on one H100.", "rev-vdW-DF2 single points on 3 structures in our DFT code, with a search for lower electronic states (146 atoms): 185 s on 16 vCPUs (Intel Xeon 6975P-C).", "RPBE single points on 3 structures in our DFT code, with a search for lower electronic states (146 atoms): 212 s on 16 vCPUs (Intel Xeon Platinum 8488C).", "HSE06-D3(BJ) single points on 3 structures in our DFT code, with a search for lower electronic states (146 atoms): 45 s on one H100.", "ωB97M-V single points on 3 structures in our DFT code, with a search for lower electronic states (146 atoms): 107 s on one H100.", "r²SCAN+rVV10 force constants by finite differences in our DFT code, 4 runs (142 to 146 atoms): 653 to 2,440 s each on 16 vCPUs (AMD EPYC 9755, Intel Xeon, Intel Xeon 6975P-C, Intel Xeon Platinum 8488C).", "r²SCAN+rVV10 force constants by finite differences in our DFT code (4 atoms): 39 s on 8 vCPUs (AMD EPYC)."]}